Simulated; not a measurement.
{"formula": "Tl4PaU3O12", "space_group": "Im-3m", "property": "effective masses", "method": {"name": "r²SCAN+U without spin–orbit coupling or phonons, as the bare bands' conductivity masses, averaged over each edge's carriers at 300 K", "program": "The DFT code and BoltzTraP2 26.3.1"}, "notes": ["The distance to the next band is the least at one k-point, among the states within 0.1 eV of the edge.", "The moments are held in their order, which a real crystal may have lost at 300 K. Another order, even of nearly the same energy, can halve or double a heavy mass.", "The calculated cell is nearly 8 copies of a smaller one. That folds the bands, so the next band can be the same one, brought from another wavevector.", "These masses can depend strongly on the U, and with the same U two codes differed by a quarter in one of our tests. Real carriers in such a crystal may hop as small polarons, which are left out.", "In reality an actinide's 5f bands are much changed by spin–orbit coupling and by correlation, which are left out, so the figures for any edge that is made of them are only a rough guide.", "The remaining notes are on the crystal's structure and ground state.", "Few compounds of Pa have been made, so a missing competing phase is likelier than usual.", "The ground state's moments on uranium are the spins alone, without the orbital moments that spin–orbit coupling brings. The real moments on uranium, and their order, may be quite different, or they may vanish.", "In our tests on UO₂, CeO₂ and CeF₃, the gap in r²SCAN+U was about 1 to 3 eV too narrow (against the measured gaps in Chen and Kaltsoyannis, J. Phys. Chem. C 126, 11426, 2022; Lukens et al., Chemical Science, 2023; and Itoh et al., Journal of Luminescence, 2009).", "With spin–orbit coupling a gap in r²SCAN+U is usually too narrow, so it needn't be nearer the real one than the gap without.", "r²SCAN+U can choose the wrong magnetic order, or give one to a crystal that really has none."], "caution": "Some of these results are doubtful; see the notes after them.", "values": {"electron_mass_mₑ": 2.8, "electron_density_of_states_mass_mₑ": 8.2, "effective_density_of_conduction_states_at_300_K_per_cm3": 5.9e+20, "distance_to_the_next_conduction_band_of_its_spin_eV": 0.0, "hole_mass_mₑ": 38, "hole_density_of_states_mass_mₑ": 20, "effective_density_of_valence_states_at_300_K_per_cm3": 2.3e+21, "distance_to_the_next_valence_band_of_its_spin_eV": 0.0}, "structure": {"cell": {"a": 8.689}, "sites": [["Tl", "8c", 0.25, 0.25, 0.25], ["Pa", "2a", 0, 0, 0], ["U", "6b", 0, 0.5, 0.5], ["O", "12d", 0.25, 0, 0.5], ["O", "12e", 0.2514, 0, 0]], "relaxed_in": "r²SCAN+U (U = 1 eV on uranium)", "starting_structure": "a calculated one from the Alexandria database"}, "ground_state": {"method": "r²SCAN+U", "program": "dft", "energy_above_hull_meV_per_atom": 0, "magnetic_order": "antiferromagnetic"}, "notes_on_the_results": {"notes": ["Three bands of one spin meet at the conduction bottom, to within 5 meV.", "The remaining notes are on the crystal's structure and ground state.", "The ground state's band edges weren't searched for again with spin–orbit coupling, so its gap with that may be too wide."], "on_the_method": {"known_error": "We have no test on magnets or on bands as narrow as its holes', whose masses depend strongly on the functional and the U, and whose real carriers often hop as small polarons."}}, "run_times": {"this_property": ["r²SCAN+U single point with band energies, 8 runs (40 atoms, 54 k-points, spin-polarised): from 44 s (bands at 1 k-point) to 8.8 min (bands at 160 k-points) on 16 vCPUs, summing to 29 min.", "BoltzTraP2, band interpolation and Boltzmann transport (40 atoms, 52 bands, 104 irreducible k-points): 5 s on 4 vCPUs (AMD EPYC).", "Together these used 7.8 vCPU-hours."]}}